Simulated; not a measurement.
{"formula": "In2AlN3", "space_group": "Cmc2_1", "property": "vacancy", "of": {"defect": "N vacancy", "site": ["N", "8b", 0.1512, 0.1817, 0.601], "charge": 0}, "method": {"name": "r²SCAN supercell, relaxed in a fixed cell", "program": "dft", "known_error": "In 25 pure metals the vacancy's energy was 0.3 eV from the measured one on average and up to 1.1 eV off, and five vacancies other than O's in compounds with a gap were 0.2 to 1.1 eV too low; no alloy or metallic compound was checked, and of magnetic compounds only two oxides, whose O vacancies were 0.3 and 0.9 eV too high."}, "notes": ["It is in a supercell of 72 atoms that repeats every 10.2 Å.", "In the compound the chemical potential of N is at most its element's, and wherever it is lower, the vacancy costs less by as much.", "This functional tends to spread electrons that may really be localised, with a distortion and a deep level, and no starting structure was made to localise a single one.", "Only the neutral defect was calculated, though in a crystal with a gap a charged one may cost less.", "An element's sites are numbered in the order in which the structure lists them.", "The remaining notes are on the crystal's structure and ground state.", "The gap in r²SCAN is typically 20 to 30% too narrow, by our tests."], "caution": "Some of these results are doubtful; see the notes after them.", "values": {"formation_energy_with_its_atom_put_in_its_element_eV": 1.95, "the_same_with_no_atom_moved_eV": 2.22, "element_as": "N₂ molecules", "change_of_net_moment_muB": null}, "structure": {"cell": {"a": 10.206, "b": 5.874, "c": 5.442}, "sites": [["In", "8b", 0.1619, 0.1736, 0], ["Al", "4a", 0, 0.341, 0.4976], ["N", "4a", 0, 0.3681, 0.1487], ["N", "8b", 0.1512, 0.1817, 0.601]], "relaxed_in": "r²SCAN", "starting_structure": "a calculated one from the Alexandria database"}, "ground_state": {"method": "r²SCAN", "program": "dft", "energy_above_hull_meV_per_atom": 12, "magnetic_order": "none"}, "notes_on_the_results": {"notes": ["Of the sites that DFT relaxed, the cheapest is N2.", "Relaxing moves the nearest atoms: 1 Al by 0.27 Å outwards; 3 In by 0.09 Å inwards on average.", "It has no moment in this cell, where both spins share an odd number of electrons equally, though a lone vacancy would have at least one unpaired. The crystal's gap in r²SCAN is 1.36 eV, and the vacancy leaves 1.0 electrons in the conduction band or near it. Electrons or holes crowd the band of so small a cell, and an estimate of that, 0.89 eV, has been taken off the energy. Even so, the vacancy's energy can lie 0.5 eV from a lone one's.", "A learned potential (PET-OMat) gave DFT its first guesses, and found no other low minimum by pushing the atoms around this vacancy. Also relaxed: N1, 0.57 eV higher (its largest move is Al's 0.25 Å and its highest filled level lies about 2.3 eV above the valence band)."]}, "run_times": {"this_property": ["The learned potential PET-OMat, relaxations of a supercell with a vacancy (71 atoms, 2 defect positions): 55 s on 16 vCPUs (AMD EPYC).", "r²SCAN relaxation in a fixed cell, 3 runs (8 k-points, 5 steps): from 24 s to 26 s (both of those: 71 atoms) on 16 vCPUs (AMD EPYC), summing to 74 s.", "r²SCAN single point, 5 runs (71 atoms): from 18 s to 39 s (both of those: 8 k-points, spin-polarised) on 16 vCPUs (AMD EPYC), summing to 2.7 min.", "r²SCAN single point, 4 runs: from 7 s (12 atoms, 48 k-points) to 44 s (71 atoms, 8 k-points) on 4 vCPUs (Intel Xeon 6975P-C), summing to 92 s.", "Together these used 83 vCPU-minutes.", "Its runs, timed or not, include those on the perfect crystal, but not any shared ones behind its element's energy."]}}